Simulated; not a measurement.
{"formula": "YCuO3", "space_group": "Pbcm", "property": "dielectric response", "method": {"name": "r²SCAN perturbation theory, at 0 K", "program": "dft"}, "notes": ["In our tests on crystals that have gaps under 1.5 eV and no Pb or Bi, the electronic permittivity was up to 40% off.", "Our six compounds of Cu had electronic permittivities 15 to 38% too high.", "The indices and the reflectance, at normal incidence, hold well below the gap and above the vibrations, and the polarisability is by Clausius and Mossotti's relation. A single permittivity is a mean over directions, and the single index and the reflectance follow from the mean electronic permittivity. The principal indices are listed lowest first, and the birefringence is their spread.", "Tensors have x along a and y in the plane of a and b, and a Born tensor is that of the atom at its site's listed position, with a row for each direction of the field. An element's sites are numbered in the structure's order.", "The listed frequencies are harmonic, at Γ and transverse, with each degenerate set given once. Stability away from Γ wasn't calculated.", "The remaining notes are on the crystal's structure and ground state.", "In our tests on oxides and fluorides of Cu or Ag that is beyond divalent, the gap in r²SCAN was typically 45 to 65% narrower than HSE06's, which may itself be too wide."], "caution": "Some of these results are doubtful; see the notes after them.", "structure": {"cell": {"a": 3.749, "b": 12.207, "c": 5.274}, "sites": [["Y", "4d", 0.2442, 0.0823, 0.25], ["Cu", "4d", 0.4153, 0.8266, 0.25], ["O", "4c", 0.3449, 0.25, 0], ["O", "8e", 0.2454, 0.5814, 0.5114]], "relaxed_in": "r²SCAN", "starting_structure": "a calculated one from the Alexandria database"}, "values": {"static_permittivity": 13.5, "electronic_permittivity": 6.51, "ionic_permittivity": 7.0, "refractive_index": 2.55, "principal_refractive_indices": [2.206, 2.514, 2.888], "birefringence": 0.682, "reflectance_below_the_gap": 0.191, "electronic_polarisability_Å3_per_formula_unit": 9.32, "static_permittivity_tensor": [[11.6, 0, 0], [0, 13.7, 0], [0, 0, 15.3]], "electronic_permittivity_tensor": [[4.87, 0, 0], [0, 6.32, 0], [0, 0, 8.34]], "born_charges_e": [{"site": "Y", "mean": 4.1, "tensor": [[4.08, 0.97, 0], [-0.02, 4.15, 0], [0, 0, 4.06]]}, {"site": "Cu", "mean": 1.57, "tensor": [[0.74, -0.33, 0], [-0.82, 1.35, 0], [0, 0, 2.63]]}, {"site": "O1", "mean": -1.49, "tensor": [[-0.94, 0, 0], [0, -1.61, -0.3], [0, -0.82, -1.93]]}, {"site": "O2", "mean": -2.09, "tensor": [[-1.94, 0.23, -0.31], [-0.28, -1.95, -0.46], [-0.73, -0.61, -2.38]]}], "infrared_active_frequencies_cm-1": [89, 142, 174, 187, 189, 214, 260, 266, 289, 326, 350, 419, 425, 496, 519, 531, 548, 613, 653, 673, 695], "permittivity_that_each_adds": [0.01, 0.07, 0.93, 0.17, 0.61, 1.51, 0.85, 0.02, 0.02, 0.25, 1.11, 0.06, 0.26, 0.04, 0.07, 0.01, 0.08, 0.7, 0.02, 0.16, 0.05], "other_optical_frequencies_cm-1": [83, 97, 112, 142, 151, 162, 165, 178, 183, 205, 213, 228, 231, 233, 249, 290, 360, 366, 379, 386, 390, 398, 431, 436, 445, 457, 477, 485, 504, 558, 600, 632, 640, 652, 698, 711], "highest_polar_longitudinal_frequency_cm-1": 711}, "ground_state": {"method": "r²SCAN", "program": "dft", "energy_above_hull_meV_per_atom": 8, "magnetic_order": "none"}, "notes_on_the_results": {"notes": ["The k-mesh may be coarse for the vibrations. It wasn't refined further, since a small error in their forces would change the static permittivity by under 4%.", "Of the 7.00 that the ions add to the mean permittivity, 1.51 comes from the vibration at 214 cm⁻¹ (kinetic energy 50% Y, 31% Cu and 19% O), 1.11 from that at 350 cm⁻¹ (80% O and 13% Y) and 0.93 from that at 174 cm⁻¹ (48% Y and 45% Cu). The polar vibrations' mean frequency, weighted by what each adds and taken over inverse squares, is 245 cm⁻¹.", "The lowest optical vibration's kinetic energy is 62% Y, 24% O and 14% Cu, and the highest one's 81% O and 19% Cu.", "The structure's symmetry forbids piezoelectricity.", "The remaining notes are on the crystal's structure and ground state.", "Only estimates put some other structures of this formula higher, so one may still be lower. They rest partly on a stored DFT result in the DFT code's r²SCAN+rVV10, shifted by a fit to the scale of the DFT code's r²SCAN, and partly on structures that a learned potential relaxed, and DFT didn't."], "on_the_method": {"known_error": "In our tests against measurements, in r²SCAN, electronic permittivities over 5, in transition metals' compounds, were typically 16% too high (12 crystals), and static ones under 20 in those compounds were 13% off (10, mostly measured at room temperature)."}}, "run_times": {"this_property": ["r²SCAN DFPT Γ-point phonons, permittivity and Born charges with their ground state (20 atoms, 72 k-points, further k-points of its own for the field's response): 61 s on 16 vCPUs (AMD EPYC)."]}}